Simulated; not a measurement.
{"formula": "Ba2YCu2InO7", "space_group": "P4/mmm", "property": "electronic permittivity and Born charges", "method": {"name": "HSE06 perturbation theory, with the ions held, on the structure from r²SCAN, in its magnetic order", "program": "dft", "known_error": "In our tests of HSE06 on 15 magnetic insulators, beside four in which it gave no value or didn't finish, the electronic permittivity was typically 6% from the measured one, and no crystal's mean error was much over 10%, except in two compounds of Eu, whose values were 20 and 51% too high."}, "notes": ["The indices and the reflectance, at normal incidence, hold well below the gap and above the vibrations, and the polarisability is by Clausius and Mossotti's relation. A single permittivity is a mean over directions, and the single index and the reflectance follow from the mean electronic permittivity. The principal indices are listed lowest first, and the birefringence is their spread.", "Tensors have x along a and y in the plane of a and b, and a Born tensor is that of the atom at its site's listed position, with a row for each direction of the field. An element's sites are numbered in the structure's order.", "The remaining notes are on the crystal's structure and ground state.", "r²SCAN binds monovalent Cu in oxides too weakly against divalent Cu and the metal, by about 0.1 eV for each Cu atom in our test against measurement. So it makes Cu₂O unstable against CuO and Cu, though the real one is stable.", "r²SCAN can choose the wrong magnetic order, or give one to a crystal that really has none."], "caution": "Some of these results are doubtful; see the notes after them.", "structure": {"cell": {"a": 3.813, "c": 12.668}, "sites": [["Ba", "2g", 0, 0, 0.2931], ["Y", "1a", 0, 0, 0], ["Cu", "2h", 0.5, 0.5, 0.1255], ["In", "1d", 0.5, 0.5, 0.5], ["O", "1b", 0, 0, 0.5], ["O", "2h", 0.5, 0.5, 0.3414], ["O", "4i", 0, 0.5, 0.1133]], "relaxed_in": "r²SCAN", "starting_structure": "a calculated one from the Open Quantum Materials Database"}, "values": {"electronic_permittivity": 4.65, "refractive_index": 2.16, "principal_refractive_indices": [2.055, 2.205, 2.205], "birefringence": 0.15, "reflectance_below_the_gap": 0.134, "electronic_polarisability_Å3_per_formula_unit": 24.1, "electronic_permittivity_tensor": [[4.86, 0, 0], [0, 4.86, 0], [0, 0, 4.22]], "born_charges_e": [{"site": "Ba", "mean": 2.7, "tensor": [[2.55, 0, 0], [0, 2.55, 0], [0, 0, 3.0]]}, {"site": "Y", "mean": 3.87, "tensor": [[3.77, 0, 0], [0, 3.77, 0], [0, 0, 4.07]]}, {"site": "Cu", "mean": 1.95, "tensor": [[2.42, 0, 0], [0, 2.42, 0], [0, 0, 0.99]]}, {"site": "In", "mean": 3.19, "tensor": [[3.43, 0, 0], [0, 3.43, 0], [0, 0, 2.71]]}, {"site": "O1", "mean": -2.64, "tensor": [[-2.77, 0, 0], [0, -2.77, 0], [0, 0, -2.4]]}, {"site": "O2", "mean": -2.29, "tensor": [[-2.27, 0, 0], [0, -2.27, 0], [0, 0, -2.33]]}, {"site": "O3", "mean": -2.29, "tensor": [[-2.85, 0, 0], [0, -2.07, 0], [0, 0, -1.93]]}]}, "ground_state": {"method": "r²SCAN", "program": "dft", "energy_above_hull_meV_per_atom": 56, "magnetic_order": "antiferromagnetic"}, "notes_on_the_results": {"notes": ["Where the gap without exact exchange is narrow or closed, as it is here, HSE06's electronic permittivity can be far off.", "The structure's stability wasn't tested in HSE06. In r²SCAN a vibration at Γ is imaginary, at 204i cm⁻¹.", "The remaining notes are on the crystal's structure and ground state.", "Without a U, the gap in r²SCAN of a compound with moments on an open d shell can be several times too narrow."]}, "run_times": {"this_property": ["HSE06 single point (26 atoms, 32 k-points, spin-polarised): 1.8 min on 16 vCPUs (Intel Xeon).", "HSE06 DFPT permittivity and Born charges with their ground state (26 atoms, 32 k-points, further k-points of its own for the field's response, spin-polarised): 12 min on 32 vCPUs (Intel Xeon).", "Together these used 7.0 vCPU-hours."]}}